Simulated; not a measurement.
{"formula": "La4CoIr", "space_group": "Cmmm", "property": "Mössbauer parameters", "of": {"nucleus": "193Ir"}, "method": {"name": "r²SCAN", "program": "dft", "known_error": "These runs use's own PAW data, which differ from the ground state's."}, "notes": ["Spin–orbit coupling is left out, which can move the gradients at and beside Ir. In our tests it moved some heavy elements' by next to nothing, and Bi's in Bi₂Se₃ by over half.", "The remaining notes are on the crystal's structure and ground state.", "r²SCAN puts the magnetic metals Cr, Fe and Co too low in energy beside many of their compounds, so one that has been made can seem unstable, most of all where that element is among its competing phases."], "values": {"sites": {"Ir": {"isomer_shift_mm_per_s": 3.78, "quadrupole_splitting_mm_per_s": -3.03, "Vzz_1e21_V_per_m2": -19.0, "asymmetry": 0.44, "Vzz_axis": "along a (towards a neighbouring La)"}}}, "structure": {"cell": {"a": 9.4, "b": 9.773, "c": 4.206}, "sites": [["La", "4g", 0.316, 0, 0], ["La", "4j", 0, 0.1947, 0.5], ["Co", "2c", 0.5, 0, 0.5], ["Ir", "2a", 0, 0, 0]], "relaxed_in": "r²SCAN", "starting_structure": "a calculated one from the Alexandria database"}, "ground_state": {"method": "r²SCAN", "program": "dft", "energy_above_hull_meV_per_atom": 60, "magnetic_order": "none"}, "notes_on_the_results": {"notes": ["The parameters are for atoms at rest. Velocities are for the γ ray of 73 keV. The splitting has the sign of eQVzz, for the ground level's tabulated quadrupole moment Q of +751 mb (Stone, IAEA, INDC(NDS)-0833, 2021).", "By Löwdin's projections in the DFT code, Ir's d orbitals hold 8.10 electrons, and dxy + dx²−y² − (dxz + dyz)/2 − dz² is +0.01, with z along the axis of Vzz. These counts move charge from anions to cations, so they compare only between sites with like neighbours, and to about 0.03 electron. A positive imbalance makes Vzz more positive, but uneven p orbitals, which aren't counted, often outweigh it.", "The isomer shift is against Ir metal, from the density at the nucleus by a straight line that is fitted to the measured shifts of 7 sites. So few sites make the known error itself unsure, and five of them are complex ions, which we calculated in salts of our own choice."]}, "run_times": {"this_property": ["r²SCAN single point with electric field gradients (6 atoms, 2,016 k-points): 3.7 min on 4 vCPUs (Intel Xeon).", "r²SCAN single point with electric field gradients on a coarser k-mesh as a check (6 atoms, 1,000 k-points): 39 s on 4 vCPUs (Intel Xeon).", "r²SCAN single point (6 atoms, 480 k-points): 34 s on 4 vCPUs (AMD EPYC).", "Together these used 20 vCPU-minutes."]}}